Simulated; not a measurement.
{"formula": "Pu2NCl3", "space_group": "Iba2", "property": "magnetic ground state among collinear orders", "method": {"name": "r²SCAN+U (U = 1 eV on Pu)", "program": "dft", "known_error": "Our tests don't give its error for the magnetic order of a compound of Np or Pu, and it can choose the wrong order, or give one to a crystal that really has none."}, "notes": ["The moments are spins alone, and a site's is that within a sphere whose radius is about 0.4 of its atom's shortest bond.", "The values with spin–orbit coupling rest on a further run, with no atom moved and the spins started along c. All the others leave it out. A small change in an actinide's spin doesn't show that the coupling matters little.", "The moments on plutonium are the spins alone, without the orbital moment, which opposes the spin and is usually as large or larger. The real moments on plutonium, and their order, may be quite different, or they may vanish. With five 5f electrons plutonium's real moment is about 1 μB at most, and with six it is zero, so a larger spin here doesn't mean a larger real moment.", "With spin–orbit coupling a gap in r²SCAN+U is usually too narrow, so it needn't be nearer the real one than the gap without."], "caution": "Some of these results are doubtful; see the notes after them.", "structure": {"cell": {"a": 6.77, "b": 13.632, "c": 6.132}, "sites": [["Pu", "8c", 0.1763, 0.0927, 0], ["N", "4a", 0, 0, 0.2341], ["Cl", "4b", 0, 0.5, 0.2337], ["Cl", "8c", 0.1645, 0.2062, 0.4114]], "relaxed_in": "r²SCAN+U (U = 1 eV on Pu)", "starting_structure": "a guess, made by putting other elements into another crystal's structure, and relaxing or resizing it with learned potentials"}, "values": {"magnetic_order": "antiferromagnetic", "net_moment_μB_per_formula_unit": 0.0, "site_moments_μB": {"Pu": [4.31, -4.31], "N": [0.15, -0.15, 0.11, -0.11, 0.05, -0.05]}, "with_spin_orbit": {"sizes_of_spin_moments_μB": {"Pu": 4.14, "N": 0.11}}, "without_it_on_the_same_k_points": {"sizes_of_spin_moments_μB": {"Pu": 4.31, "N": {"from": 0.05, "to": 0.15}}}}, "ground_state": {"method": "r²SCAN+U", "program": "dft", "energy_above_hull_meV_per_atom": 0}, "notes_on_the_results": {"notes": ["By their coarse meshes of k-points, the list's energies can be several meV off.", "The crystal's relaxation began in space group Ibam with 12 atoms in the primitive cell, and didn't keep that symmetry.", "Spins are opposed in 1/4 of the Pu–Pu pairs at 3.48 Å and in 1/4 at 3.89 Å.", "This is the lowest state found from 14 collinear starts. The list's distances and energies, per Pu, are from rougher runs with fewer k-points, on the structure relaxed from parallel spins. With the two compared states relaxed and with the full k-points, this state lies 25 meV per Pu below parallel spins. The list leaves out further states, from +2.8 up.", "This order ends lower than in the list, after a relaxation that shifts atoms by up to 0.08 Å.", "The electrons with a U may settle in several states, and this is the lowest that a search found in this cell. The orbitals with a U have less symmetry than the starting structure, and the atoms were free to follow. An order of f orbitals can distort a crystal far more here than it really does.", "The ground state's band edges weren't searched for again with spin–orbit coupling, so its gap with that may be too wide."]}}